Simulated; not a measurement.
{"formula": "MgAgZn2", "space_group": "P4mm", "property": "electric field gradients and quadrupole couplings", "method": {"name": "r²SCAN", "program": "dft", "known_error": "These runs use's own PAW data, which differ from the ground state's."}, "notes": ["The gradients are for atoms at rest. Vzz is the tensor's principal value of largest size. A coupling is the size of eQVzz/h, for the isotope's tabulated quadrupole moment Q (Stone, IAEA, INDC(NDS)-0833, 2021). A site's number counts its element's sites in the structure's order."], "caution": "Some of these results are doubtful; see the notes after them.", "values": {"sites": {"Mg": {"Vzz_1e21_V_per_m2": 0.01}, "Ag": {"Vzz_1e21_V_per_m2": -0.11, "asymmetry": 0.0}, "Zn1": {"Vzz_1e21_V_per_m2": -0.42, "asymmetry": 0.0, "Vzz_axis": "along c", "isotope": "67Zn", "quadrupole_coupling_size_MHz": 1.25, "highest_NQR_line_MHz": 0.375}, "Zn2": {"Vzz_1e21_V_per_m2": -0.78, "asymmetry": 0.0, "Vzz_axis": "along c", "isotope": "67Zn", "quadrupole_coupling_size_MHz": 2.3, "highest_NQR_line_MHz": 0.691}}}, "structure": {"cell": {"a": 3.157, "c": 6.486}, "sites": [["Mg", "1a", 0, 0, 0], ["Ag", "1b", 0.5, 0.5, 0.2737], ["Zn", "1a", 0, 0, 0.5152], ["Zn", "1b", 0.5, 0.5, 0.7297]], "relaxed_in": "r²SCAN", "starting_structure": "a calculated one from the Alexandria database"}, "ground_state": {"method": "r²SCAN", "program": "dft", "energy_above_hull_meV_per_atom": 71, "magnetic_order": "none"}, "notes_on_the_results": {"notes": ["At Mg and Ag, a coarser mesh of k-points may change the gradient by up to a quarter, or by 0.04 × 10²¹ V/m² where it is small.", "At Mg the asymmetry comes out as 0.00, and 25Mg's coupling and highest NQR line as 0.031 and 0.009 MHz. Only Vzz is given as a value, and it shows only that the gradient is near zero, since in a metal so small a one may be mostly the k-mesh's noise.", "The remaining notes are on the crystal's structure and ground state.", "The crystal's relaxation began in space group Pmm2 with 4 atoms in the primitive cell, and ended within 0.03 Å of the higher symmetry of space group P4mm.", "Another structure of this formula, one from OQMD in space group Pmmn, lies 30 meV per atom below the crystal."]}, "run_times": {"this_property": ["r²SCAN single point with electric field gradients (4 atoms, 15,000 k-points): 2.2 min on 4 vCPUs (Intel Xeon).", "r²SCAN single point with electric field gradients on a coarser k-mesh as a check (4 atoms, 5,832 k-points): 28 s on 4 vCPUs (Intel Xeon).", "Together these used 11 vCPU-minutes."]}}